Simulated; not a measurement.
{"formula": "WMoSe4", "space_group": "P-6m2", "property": "band gap under pressure", "method": {"name": "r²SCAN+rVV10, from cells of slightly less and more volume with the shape and atoms relaxed, at 0 K", "program": "dft", "known_error": "In our tests of r²SCAN on nine mostly stiff crystals without moments, the gap's dE/d ln V was on average 1.0 eV from the measured one and its dE/dP 7 meV per GPa, though a soft crystal's error per GPa can be many times that."}, "notes": ["Its molecules, chains or layers are only weakly bound to one another, so the modulus, and any slope per GPa, is rough.", "The slopes leave out spin–orbit coupling, which can change them."], "caution": "Some of these results are doubtful; see the notes after them.", "values": {"gap_slope_with_pressure_meV_per_GPa": null, "gap_slope_with_log_volume_eV": null, "least_direct_gap_slope_with_log_volume_eV": -0.53, "hydrostatic_bulk_modulus_GPa": 37.2}, "structure": {"cell": {"a": 3.305, "c": 13.125}, "sites": [["W", "1a", 0, 0, 0], ["Mo", "1d", "1/3", "2/3", 0.5], ["Se", "2h", "1/3", "2/3", 0.1267], ["Se", "2i", "2/3", "1/3", 0.3737]], "relaxed_in": "r²SCAN+rVV10", "starting_structure": "a calculated one from the Open Quantum Materials Database"}, "ground_state": {"method": "r²SCAN+rVV10", "program": "dft", "energy_above_hull_meV_per_atom": 3, "band_gap_eV": 1.03, "band_gap_with_spin_orbit_eV": 0.96, "magnetic_order": "none"}, "notes_on_the_results": {"notes": ["With 2% less and more volume (steps of 0.02 in ln V), and the shape and atoms relaxed, the pressure changes by +0.85 and −0.64 GPa, which is a bulk modulus of 37.2 GPa. Each 1% of volume changes a by 0.11% and c by 0.79%.", "The r²SCAN+rVV10 gap changes by −72 meV when squeezed and by +47 meV when stretched. Those make no single slope, as the bottom of the conduction bands moves to another k-point when stretched. The squeezed side alone gives a dE/d ln V of 3.58 eV and the stretched side 2.35, and neither counts as a result.", "The least direct gap changes by +10 meV when squeezed and by −11 meV when stretched, so its dE/d ln V is −0.53 eV and its dE/dP is 14.3 meV per GPa.", "A slope of under 1 eV in the volume is within the method's error, so even its sign is unsure.", "The remaining notes are on the crystal's structure and ground state.", "The crystal's relaxation began in space group Amm2 with 6 atoms in the primitive cell, and ended within 0.03 Å of the higher symmetry of space group P-6m2.", "At its size, the gap in r²SCAN+rVV10 is typically 20 to 40% too narrow, by our tests, and can be under half the real one."]}, "run_times": {"this_property": ["r²SCAN+rVV10 relaxation in a fixed cell, 6 runs (6 atoms, 363 k-points): from 9 s (2 steps) to 17 s (4 steps) on 16 vCPUs (AMD EPYC), summing to 77 s.", "r²SCAN+rVV10 single point with band energies, 3 runs (6 atoms): from 10 s (64 k-points, bands at 52 k-points) to 14 s (96 k-points, bands at 52 k-points) on 4 vCPUs (AMD EPYC), summing to 37 s.", "Together these used 23 vCPU-minutes."]}}